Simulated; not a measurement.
{"formula": "RbTi2Br9", "space_group": "P2/c", "property": "point defect", "of": {"defect": "Ba on Rb's site"}, "method": {"name": "r²SCAN+rVV10 supercell at one k-point, searched from several starting structures in PBEsol, corrected for its size, and set against HSE06's band edges", "program": "VASP 6.6.1, with our DFT code for the band edges and the permittivity, our DFT code for the search for higher spins, and pydefect 0.10.1 for the correction"}, "notes": ["Charges from +1 to −1 were calculated, in a supercell of 48 atoms whose images lie 11.6 Å apart. There, at one mean-value k-point, away from Γ, VASP relaxed ten defect structures with PBEsol, and then, with r²SCAN+rVV10, the best at each charge that the defect held. A relaxation stops, often at its first step in the second functional, once it is predicted to gain under 4 meV more in the first or 8 meV in the second, and that gain is counted. One that runs out of steps may have up to 50 meV left. The size correction (after Kumagai and Oba) uses a static permittivity of 6.6 to 10.7 by axis.", "The remaining notes are on the crystal's structure and ground state.", "The gap of a halide in r²SCAN+rVV10 is typically 25 to 35% too narrow, by our tests."], "caution": "Some of these results are doubtful; see the notes after them.", "structure": {"cell": {"a": 9.571, "b": 6.518, "c": 12.564, "beta": 113.09}, "sites": [["Rb", "2e", 0, 0.0856, 0.25], ["Ti", "4g", 0.3233, 0.245, 0.6321], ["Br", "2f", 0.5, 0.4571, 0.25], ["Br", "4g", 0.1067, 0.3985, 0.6534], ["Br", "4g", 0.2036, 0.0782, 0.0553], ["Br", "4g", 0.2944, 0.4022, 0.4541], ["Br", "4g", 0.4112, 0.0904, 0.8443]], "relaxed_in": "r²SCAN+rVV10", "starting_structure": "a guess, made by putting other elements into another crystal's structure, and relaxing or resizing it with learned potentials"}, "values": {"host_band_gap_eV": 2.69, "stable_charges": [1, 0], "further_charges_may_be_stable": true, "transition_levels": [{"charges": "+1/0", "above_valence_band_eV": 1.89, "below_conduction_band_eV": 0.8}], "formation_energy_with_fermi_level_at_valence_band_top_eV": {"+1": -1.39, "0": 0.5}, "formation_energy_with_fermi_level_in_mid_gap_eV": -0.05, "growth_for_these_energies": {"chemical_potentials_from_elements_at_0_K_eV": {"Ba": -5.81, "Rb": -3.42}, "in_equilibrium_with": ["the phases into which the crystal would decompose, in its place", "solid Rb₂TiBr₆ (structure by analogy)", "solid TiBr₄ (structure by analogy)", "solid BaBr₂ from the Materials Project", "solid TiBr₃ from the Materials Project"]}, "unpaired_electrons": {"+1": 0, "0": 1}, "capture_of_a_carrier": {"charge_before": 0, "captures": "hole", "zero_phonon_line_eV": 1.89, "relaxation_energy_eV": 0.31, "mean_phonon_energy_meV": 30, "huang_rhys_factor": null, "classical_barrier_to_nonradiative_capture_eV": null, "emission_peak_if_radiative_eV": 1.58, "emission_width_at_300_K_eV": 0.31}}, "ground_state": {"method": "r²SCAN+rVV10", "program": "our DFT code", "energy_above_hull_meV_per_atom": 5, "magnetic_order": "none"}, "notes_on_the_results": {"notes": ["Aligned by the mean electrostatic potential, HSE06's valence-band top lies 0.44 eV below r²SCAN+rVV10's, and its conduction-band bottom 0.43 eV above r²SCAN+rVV10's, whose gap is 1.82 eV with the supercell's settings. Unless it is said below, a deep level stays put while those edges move, so its depth changes by that edge's shift.", "At a charge of +1, it has 12 Br at 3.48 to 3.93 Å, where Rb had 12 Br at 3.62 to 3.85 Å. At a charge of 0, with one unpaired electron and 77% of the atoms' spin on two Ti, it has 12 Br at 3.50 to 3.88 Å, where Rb had 12 Br at 3.62 to 3.85 Å. At a charge of −1, with two unpaired electrons and 77% of the atoms' spin on four Ti, it has 12 Br at 3.45 to 3.94 Å, where Rb had 12 Br at 3.62 to 3.85 Å.", "By these energies the crystal can't form from Br₂ at 1000 K and 1 bar (−1.08 eV for Br), so, of the growths that its competing phases allow, the one that needs the least of that gas is taken, whether or not it is the best. These energies put the crystal 5 meV per atom above its competing phases of other formulas, which is within the functional's error, so it is taken as level with them, which narrows the chemical potentials' range or fixes them.", "Where a closed shell's last filled and first empty orbitals lay close in energy and were at least partly localised, our DFT code relaxed it in r²SCAN+rVV10 both without spin and as a triplet. For the charge of −1, where they lay 0.09 eV apart, the triplet was then relaxed in VASP too, and there it lies 1.12 eV lower than the closed shell once the spread carriers have moved with the band edges (0.26 eV lower before), and so takes its place. No state with opposed spins and no net moment was sought.", "At a charge of 0 the defect can capture a hole from the valence-band top, which frees 1.89 eV. The atoms then move, by 2.6 amu^½ Å in mass-weighted distance, and give 0.31 eV to phonons, so the emission peaks at 1.58 eV. Of that relaxation, 0.10 eV is the correction for the cell's size, mostly for the ions' polarisation beyond it. The motion and its forces are only those within the cell. By the forces that set off that motion, the phonons' mean energy is 30 meV. That makes the band 0.23 eV wide at half its height in the cold, and 0.31 eV at 300 K. The classical barrier to capture and the Huang–Rhys factor are too sensitive to the small forces that were left on the initial structure to be given. Any error in HSE06's gap passes into these energies. Stiff modes rule the phonons' mean energy, so a Huang–Rhys factor made from it would be a lower bound. The hole is taken from its band's edge, though by this method it first traps itself in this crystal, by 0.25 eV, which would lower the zero-phonon line by as much. In our tests in GaN, this method's emission peaks were 0.15 to 0.9 eV too low.", "At a charge of −1 the extra electrons spread widely from each of the search's usual starting structures that settled in PBEsol, whose conduction band lies too low. So four distorted starting structures were relaxed again at a k-point where that band lies 0.06 eV higher. None gave a settled structure with those electrons localised in the gap. The triplet at that charge comes from a separate test. A DX centre isn't ruled out.", "At a charge of −1, but for the move of the conduction-band bottom to HSE06's, electrons are bound hardly more deeply than in the perfect crystal, if at all, and may lie on the host. So that charge isn't counted. Whether a charge more negative than 0 is stable isn't known, since that turns on an energy that this method can't give.", "These numbers aren't settled, and are only for information. With the Fermi level at the valence-band top, the formation energy came out at 2.76 eV at a charge of −1. Counted from the valence-band top, the runs put the level (0/−1) at 2.26 eV.", "With the Fermi level less than 1.39 eV above the valence-band top its energy is below zero, so it would form until it had pushed the Fermi level back.", "Each charge's spin was chosen at a k-point that splits degenerate levels, and in PBEsol unless another came close there or a triplet was run as above, so a higher one may be the true one. Only the nearest neighbours are listed, so longer bonds may be left out. HSE06 often makes so wide a gap too narrow, by a few tenths of an eV or, in the widest, by over 2 eV, so levels may lie further from one edge or both than is given, and one just inside the true gap may be missed. The edges' error also passes into the formation energies of charged states, and of those with a shallow or localised carrier."], "on_the_method": {"known_error": "Twenty donors' levels were 0.15 eV from measured ones on average, but the seven deeper than 0.1 eV were 0.4 off and the worst 1.4; formation energies were 0.5 eV off for Schottky and Frenkel pairs, nearly all in halides, and a like calculation of neutral oxygen vacancies was 0.8 eV off."}}, "run_times": {"this_property": ["Our DFT code, r²SCAN single point (24 atoms, 12 k-points): 10 s on 4 vCPUs (Intel Xeon).", "Our DFT code, r²SCAN single point (24 atoms, 60 k-points): 14 s on 16 vCPUs (Intel Xeon).", "Our DFT code, r²SCAN single point with band energies, 4 runs (24 atoms): from 10 s (45 k-points, bands at 4 k-points) to 16 s (12 k-points, bands at 55 k-points) on 16 vCPUs, summing to 54 s.", "Our DFT code, HSE06 single point with band energies (24 atoms, 12 k-points, bands at 3 k-points): 2.4 min on 32 vCPUs (Intel Xeon).", "Our DFT code, r²SCAN DFPT Γ-point phonons, permittivity and Born charges with their ground state (24 atoms, 24 k-points, further k-points of its own for the field's response): 94 s on 16 vCPUs (AMD EPYC).", "pydefect, finite-size charge corrections, 14 runs: 2 to 4 s each on 4 vCPUs, summing to 38 s.", "Our DFT code, r²SCAN+rVV10 relaxation of a supercell's atoms, to compare its spins, 2 runs (48 atoms, 1 k-point): 2.0 min (3 steps) and 8.6 min (spin-polarised, 5 steps) on 4 vCPUs (Intel Xeon).", "Its runs, timed or not, include those on the perfect crystal, and any on an element, but not those behind its hull of competing phases."]}}